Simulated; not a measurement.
{"series": "Guests as interstitials at the (011) twin boundary of TiSi2 (C54)", "what_changes": "the guest", "about": "These values are gathered from the members' own records, and the series may have further members that aren't given here. A pair of members is compared in the methods that have both. The methods disagree on it if two put it in opposite orders, each by more than any stated margin, and it's otherwise too close to tell if one is within that margin. Signs are counted likewise. A percentage is null where the mean size is within the margin. Agreement between methods doesn't show that they're right.", "quantities": [{"quantity": "segregation energy, in eV: the guest's lowest form at the boundary less its lowest in the bulk, so negative where it's bound", "methods_and_checks": ["r²SCAN relaxations, from a learned potential's search, with the other methods as single points on those structures, scaled to their own lattices. They're at 0 K, with one guest in a small periodic cell. A guest is kept to its named sort of site, in the bulk too, though it may prefer another. In our tests on 6 cases in conducting compounds, twice the area moved the lowest segregation energy by 0.03 eV on average (3% of the mean size, and at most 0.05 eV), and the change in the work of separation by 0.02 eV on average (2% of the mean size, and at most 0.03 eV). Harder searches on other potentials found a form over 0.05 eV lower, in the bulk or at the boundary, in 1 of 20 random cases, and on the faces in 1 of 20. The wider cells were of NiAl, RuAl and TiN, the searches were in those, ZrN and TaN, and neither had a silicide or an antisite. An added guest in a conducting compound has many forms. Too few measurements could be compared to pass or fail our segregation energies in conducting compounds. Against the only one, a loosely measured free energy in NiAl, r²SCAN bound the guest too strongly, by 438% of the measured size."], "members": [{"member": "H as an interstitial", "r²SCAN": -0.45, "PBEsol": -0.47, "RPBE": -0.44}, {"member": "B as an interstitial", "r²SCAN": -0.09, "PBEsol": -0.11, "RPBE": -0.1}, {"member": "C as an interstitial", "r²SCAN": -0.14, "PBEsol": -0.17, "RPBE": -0.13}, {"member": "N as an interstitial", "r²SCAN": -0.31, "PBEsol": -0.29, "RPBE": -0.27}, {"member": "O as an interstitial", "r²SCAN": -0.79, "PBEsol": -0.72, "RPBE": -0.72}, {"member": "F as an interstitial", "r²SCAN": -1.11, "PBEsol": -1.21, "RPBE": -1.12}], "agreement": {"margin": 0.05, "all methods": {"on_each_member's_sign": {"agree": 6, "disagree": 0}, "on_each_pair's_order": {"agree": 14, "disagree": 0, "too_close_to_tell": 1}}, "PBEsol against r²SCAN": {"on_each_member's_sign": {"agree": 6, "disagree": 0}, "on_each_pair's_order": {"agree": 14, "disagree": 0, "too_close_to_tell": 1}, "mean_difference": -0.0133, "mean_absolute_difference_as_percent_of_the_mean_size": 9.0, "mean_absolute_difference_in_changes_between_members_as_percent_of_their_mean_size": 13.9}, "RPBE against r²SCAN": {"on_each_member's_sign": {"agree": 6, "disagree": 0}, "on_each_pair's_order": {"agree": 14, "disagree": 0, "too_close_to_tell": 1}, "mean_difference": 0.0183, "mean_absolute_difference_as_percent_of_the_mean_size": 5.2, "mean_absolute_difference_in_changes_between_members_as_percent_of_their_mean_size": 7.6}}}, {"quantity": "change in the ideal work of separation, in eV for each guest, when the boundary is parted into two free faces, with the guest in its lowest form on or just under either face", "methods_and_checks": ["r²SCAN relaxations, from a learned potential's search, with the other methods as single points on those structures, scaled to their own lattices. They're at 0 K, with one guest in a small periodic cell. A guest is kept to its named sort of site, in the bulk too, though it may prefer another. In our tests on 6 cases in conducting compounds, twice the area moved the lowest segregation energy by 0.03 eV on average (3% of the mean size, and at most 0.05 eV), and the change in the work of separation by 0.02 eV on average (2% of the mean size, and at most 0.03 eV). Harder searches on other potentials found a form over 0.05 eV lower, in the bulk or at the boundary, in 1 of 20 random cases, and on the faces in 1 of 20. The wider cells were of NiAl, RuAl and TiN, the searches were in those, ZrN and TaN, and neither had a silicide or an antisite. An added guest in a conducting compound has many forms. Too few measurements could be compared to pass or fail our changes to cohesion in conducting compounds. r²SCAN had the right sign for 0 of 2 guests that mechanical tests find to strengthen NiAl's boundaries, or for 2 of 2 with the guest left where the cut finds it. No other compound was checked."], "members": [{"member": "H as an interstitial", "note": "Relaxed again without the guest, the host of the lowest form on the faces ends in another form, 0.18 eV below the clean parted cell in r²SCAN. The guest's energies there count from that host. If it takes that form only once the guest has gone, they're too high by as much. A form that counts on the faces moves three or more of the host's atoms by over 0.6 Å in this narrow cell, so its energy may depend on the coverage. ", "r²SCAN": -0.73, "PBEsol": -0.56, "RPBE": -0.7}, {"member": "B as an interstitial", "note": "Relaxed again without the guest, the host of the lowest form on the faces ends in another form, 0.21 eV below the clean parted cell in r²SCAN. The guest's energies there count from that host. If it takes that form only once the guest has gone, they're too high by as much. A form that counts on the faces moves three or more of the host's atoms by over 0.6 Å in this narrow cell, so its energy may depend on the coverage. Relaxed again without the guest, the host of the form that the cut leaves ends in another form, 0.14 eV below the clean parted cell in r²SCAN. The guest's energies there count from that host. If it takes that form only once the guest has gone, they're too high by as much.", "r²SCAN": -1.09, "PBEsol": -1.01, "RPBE": -1.03}, {"member": "C as an interstitial", "note": "Relaxed again without the guest, the host of the lowest form on the faces ends in another form, 0.13 eV below the clean parted cell in r²SCAN. The guest's energies there count from that host. If it takes that form only once the guest has gone, they're too high by as much.", "r²SCAN": -1.86, "PBEsol": -1.98, "RPBE": -1.85}, {"member": "N as an interstitial", "note": "A form that counts on the faces moves three or more of the host's atoms by over 0.6 Å in this narrow cell, so its energy may depend on the coverage. Relaxed again without the guest, the host of the form that the cut leaves ends in another form, 0.10 eV below the clean parted cell in r²SCAN. The guest's energies there count from that host. If it takes that form only once the guest has gone, they're too high by as much.", "r²SCAN": -2.37, "PBEsol": -2.48, "RPBE": -2.4}, {"member": "O as an interstitial", "note": "A form that counts on the faces moves three or more of the host's atoms by over 0.6 Å in this narrow cell, so its energy may depend on the coverage. ", "r²SCAN": -2.91, "PBEsol": -3.07, "RPBE": -2.96}, {"member": "F as an interstitial", "note": "Relaxed again without the guest, the host of the lowest form on the faces ends in another form, 0.18 eV below the clean parted cell in r²SCAN. The guest's energies there count from that host. If it takes that form only once the guest has gone, they're too high by as much. A form that counts on the faces moves three or more of the host's atoms by over 0.6 Å in this narrow cell, so its energy may depend on the coverage. Relaxed again without the guest, the host of the form that the cut leaves ends in another form, 0.10 eV below the clean parted cell in r²SCAN. The guest's energies there count from that host. If it takes that form only once the guest has gone, they're too high by as much.", "r²SCAN": -3.92, "PBEsol": -3.86, "RPBE": -3.93}], "agreement": {"margin": 0.05, "all methods": {"on_each_member's_sign": {"agree": 6, "disagree": 0}, "on_each_pair's_order": {"agree": 15, "disagree": 0}}, "PBEsol against r²SCAN": {"on_each_member's_sign": {"agree": 6, "disagree": 0}, "on_each_pair's_order": {"agree": 15, "disagree": 0}, "mean_difference": -0.0133, "mean_absolute_difference_as_percent_of_the_mean_size": 5.4, "mean_absolute_difference_in_changes_between_members_as_percent_of_their_mean_size": 11.0}, "RPBE against r²SCAN": {"on_each_member's_sign": {"agree": 6, "disagree": 0}, "on_each_pair's_order": {"agree": 15, "disagree": 0}, "mean_difference": 0.00167, "mean_absolute_difference_as_percent_of_the_mean_size": 1.5, "mean_absolute_difference_in_changes_between_members_as_percent_of_their_mean_size": 3.4}}}]}